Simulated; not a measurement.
{"formula": "AgMnTe2", "space_group": "P2_1/m", "property": "plasma frequency and Fermi velocity", "method": {"name": "r²SCAN+rVV10", "program": "The DFT code and BoltzTraP2 26.3.1", "known_error": "In our tests on 28 metals, its plasma frequencies missed the measured ones by 13% in the median and were mostly too high, most of all in the magnets Fe and FeSn, at 1.7 and 2.6 times the measured."}, "notes": ["BoltzTraP2 interpolated the bands from 708 irreducible k-points. The sums over the Fermi surface are at 300 K, without spin–orbit coupling. The plasma frequency is Drude's, unscreened. All electrons are taken to have one mean free path λ, which isn't calculated. Correlations that make electrons heavier are left out.", "These are the figures of the magnetic order that is given, and can change much with that order.", "The remaining notes are on the crystal's structure and ground state.", "r²SCAN+rVV10 can give a metal moments that are too large, or that the real one lacks, and can choose the wrong order."], "caution": "The crystal's structure or ground state is in some doubt; see the notes after the results.", "values": {"plasma_frequency_eV": 2.37, "rms_fermi_velocity_1e5_m_per_s": 3.72, "resistivity_times_mean_free_path_1e-16_ohm_m2": 35.0, "lowest_plasma_frequency_eV": 2.11, "highest_plasma_frequency_eV": 2.58, "resistivity_times_mean_free_path_along_best_axis_1e-16_ohm_m2": 30.3, "resistivity_times_mean_free_path_along_worst_axis_1e-16_ohm_m2": 42.1, "spin_polarisation_of_current_percent": 100}, "structure": {"cell": {"a": 7.028, "b": 4.182, "c": 7.347, "beta": 105.38}, "sites": [["Ag", "2e", 0.1364, 0.25, 0.0832], ["Mn", "2e", 0.2822, 0.25, 0.5044], ["Te", "2e", 0.5344, 0.25, 0.2653], ["Te", "2e", 0.9814, 0.25, 0.6966]], "relaxed_in": "r²SCAN+rVV10", "starting_structure": "a calculated one from the Alexandria database"}, "ground_state": {"method": "r²SCAN+rVV10", "program": "dft", "energy_above_hull_meV_per_atom": 49, "magnetic_order": "ferromagnetic", "kind_of_order_is_decided_in_this_method": false}, "notes_on_the_results": {"notes": ["The plasma frequency is 2.58 eV at 16° from [101], 2.40 along b and 2.11 at 18° from [10−1], with a root mean square of 2.37.", "The resistivity times λ is 30.3 × 10⁻¹⁶ Ω m² at 16° from the normal to the ab plane, 34.4 along b and 42.1 at 16° from a, with a harmonic mean of 35.0.", "The mean plasma frequency is 2.37 eV for the majority spin and 0.08 eV for the minority spin, which add in squares. In these sums the two spins have 0.40 and 0.00 states per eV and atom. With one relaxation time, the current's spin polarisation is 100%, in favour of the majority spin.", "The remaining notes are on the crystal's structure and ground state.", "The magnetic order is undecided, since the lowest states are too close to rank with confidence."]}, "run_times": {"this_property": ["r²SCAN+rVV10 single point with band energies, 6 runs (8 atoms, 448 k-points, spin-polarised): from 29 s (bands at 275 k-points) to 49 s (bands at 320 k-points) on 16 vCPUs (AMD EPYC), summing to 3.9 min.", "BoltzTraP2, band interpolation and Boltzmann transport, 3 runs (8 atoms, 10 bands): from 4 s (100 irreducible k-points) to 6 s (708 irreducible k-points) on 4 vCPUs (AMD EPYC), summing to 14 s.", "Together these used 63 vCPU-minutes."]}}